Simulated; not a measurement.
{"formula": "Ba2PrRuO6", "space_group": "Fm-3m", "property": "electric field gradients and quadrupole couplings", "method": {"name": "r²SCAN", "program": "our DFT code", "known_error": "In our tests on 74 crystals, none a known magnet or with a U, 83 quadrupole couplings lay typically 10% from the measured ones, but small ones can be far off, and in four salts with nearly degenerate d orbitals Fe's Mössbauer splittings were mostly 1.6 to 3 times too large."}, "notes": ["The gradients are for atoms at rest. Vzz is the tensor's principal value of largest size. A coupling is the size of eQVzz/h, for the isotope's tabulated quadrupole moment Q (Stone, IAEA, INDC(NDS)-0833, 2021).", "The gradients are those of the magnetic state, whose order, uneven filling of the orbitals or slight distortion can give a site a gradient or an asymmetry that the structure's symmetry forbids. Where it makes a site's atoms differ, the largest is given. An NQR line leaves out the hyperfine field of that order, which would split it.", "Any hyperfine field from the 4f moments of Pr is left out.", "The remaining notes are on the crystal's structure and ground state.", "Pr is calculated as trivalent, with its 4f electrons held in the core, so their moment and levels are left out. Its PAW file is pslibrary's, regenerated with an added f projector that was set by agreement with VASP.", "Pr's filled 4f level can really lie above the anions' bands, and narrow the gap greatly.", "r²SCAN can choose the wrong magnetic order, or give one to a crystal that really has none."], "caution": "The crystal's structure or ground state is in some doubt; see the notes after the results.", "structure": {"cell": {"a": 8.554}, "sites": [["Ba", "8c", 0.25, 0.25, 0.25], ["Pr", "4a", 0, 0, 0], ["Ru", "4b", 0.5, 0.5, 0.5], ["O", "24e", 0.2719, 0, 0]], "relaxed_in": "r²SCAN", "starting_structure": "a calculated one from the Materials Project"}, "values": {"sites": {"Ba": {"Vzz_1e21_V_per_m2": 0.161, "asymmetry": 0.0, "isotope": "137Ba", "quadrupole_coupling_size_MHz": 0.918, "highest_NQR_line_MHz": 0.459}, "Pr": {"Vzz_1e21_V_per_m2": null}, "Ru": {"Vzz_1e21_V_per_m2": 0.029, "asymmetry": 0.0, "isotope": "101Ru", "quadrupole_coupling_size_MHz": 0.32, "highest_NQR_line_MHz": 0.096}, "O": {"Vzz_1e21_V_per_m2": 4.32, "asymmetry": 0.04, "Vzz_axis": "along ⟨100⟩ (towards a neighbouring Ru)", "isotope": "17O", "quadrupole_coupling_size_MHz": 2.68, "highest_NQR_line_MHz": 0.803}}}, "ground_state": {"method": "r²SCAN", "program": "our DFT code", "energy_above_hull_meV_per_atom": 0, "magnetic_order_without_4f_moments": "antiferromagnetic"}, "notes_on_the_results": {"notes": ["In 10²¹ V/m², Vzz comes out as −0.01 (asymmetry 0.00) at Pr. That isn't given as a value, since the 4f electrons are frozen as a round shell, which leaves out their own gradient.", "Among the atoms of O, Vzz lies along 3 different directions.", "By Löwdin's projections, O's p orbital along the axis of Vzz holds 1.56 electrons, and the two across it 1.69 each on average. These counts move charge from anions to cations, so they compare only between sites with like neighbours, and to about 0.03 electron. In our tests an imbalance of under 0.2 electron followed the gradient poorly.", "The remaining notes are on the crystal's structure and ground state.", "Without a U, the gap in r²SCAN of a compound with moments on an open d shell can be several times too narrow.", "The ground state leaves out spin–orbit coupling, which is strong on Ru, and can change or remove the moments, and with them the order and any gap."]}, "run_times": {"this_property": ["Our DFT code, r²SCAN single point with electric field gradients (20 atoms, 108 k-points, spin-polarised): 54 s on 4 vCPUs (AMD EPYC).", "Our DFT code, r²SCAN single point (20 atoms, 108 k-points, spin-polarised): 74 s on 4 vCPUs (AMD EPYC).", "Together these used 8.5 vCPU-minutes."]}}